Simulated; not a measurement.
{"formula": "K3CrF6", "space_group": "Fm-3m", "property": "lattice thermal conductivity", "of": {"temperature_K": 300}, "method": {"name": "harmonic phonons by finite displacements in r²SCAN+U", "program": "Our DFT code for the forces and phonopy 4.13 for the interpolation, with our own scripts for the force constants and sums", "known_error": "In our tests of r²SCAN, 11 of 136 crystals with a measured structure had an imaginary mode, and in 7 crystals whose lowest mode was at 20i to 73i cm⁻¹, VASP's lay within 9 cm⁻¹ of it."}, "notes": ["The remaining notes are on the crystal's structure and ground state.", "In our tests on five chlorides and bromides, the gap in r²SCAN with a U was up to 1.5 eV too narrow. We have tested no fluoride, whose gap may be several eV too narrow.", "r²SCAN+U can choose the wrong magnetic order, or give one to a crystal that really has none."], "caution": "Some of these results are doubtful; see the notes after them.", "values": {"conductivity_W_per_m_K": null}, "structure": {"cell": {"a": 8.725}, "sites": [["K", "4a", 0, 0, 0], ["K", "8c", 0.25, 0.25, 0.25], ["Cr", "4b", 0.5, 0.5, 0.5], ["F", "24e", 0.2815, 0, 0]], "relaxed_in": "r²SCAN+U (U = 1 eV on Cr)", "starting_structure": "a calculated one from the Materials Cloud three-dimensional crystals database, as copied in the data set Massive Atomic Diversity"}, "ground_state": {"method": "r²SCAN+U", "program": "our DFT code", "energy_above_hull_meV_per_atom": 28, "magnetic_order": "ferromagnetic", "kind_of_order_is_decided_in_this_method": false}, "notes_on_the_results": {"notes": ["No conductivity was calculated, since the Boltzmann equation needs every phonon to be real.", "There are imaginary modes at 8 of the 8 wavevectors that were calculated. The lowest calculated mode is 93i cm⁻¹ at Γ. It has 100% of its kinetic energy on F. F moves furthest. So the crystal would distort at 0 K, unless zero-point motion prevents it. Heat can make such a structure stable, which harmonic phonons can't show.", "The remaining notes are on the crystal's structure and ground state.", "The crystal lies 28 meV per atom above another structure of this formula, one built by analogy with a form of Na₃CrF₆, in space group P2_1/c.", "The magnetic order is undecided, since the lowest states are too close to rank with confidence."]}, "run_times": {"this_property": ["Our DFT code, r²SCAN+U single point, 5 runs (10 atoms, 4×4×4 k-mesh, spin-polarised): 11 to 28 s each on 4 vCPUs (AMD EPYC), summing to 1.8 min.", "Our DFT code, r²SCAN+U single point, 35 runs (spin-polarised): from 14 s (20 atoms, 32 k-points) to 35 s (40 atoms, 16 k-points) on 16 vCPUs (AMD EPYC), summing to 16 min.", "Our DFT code, PBEsol+U single point, 2 runs (10 atoms, spin-polarised): 6 s (4×4×4 k-mesh) and 9 s (6×6×6 k-mesh) on 4 vCPUs (AMD EPYC).", "Our DFT code, PBEsol+U relaxation (10 atoms, 4×4×4 k-mesh, spin-polarised, 4 steps): 9 s on 4 vCPUs (AMD EPYC).", "Our DFT code, PBEsol+U single point with band energies, 3 runs (10 atoms, 6×6×6 k-mesh, spin-polarised): from 10 s (bands at 12 k-points) to 15 s (bands at 32 k-points) on 4 vCPUs (AMD EPYC), summing to 36 s.", "Our DFT code, PBEsol+U DFPT permittivity and Born charges with their ground state (10 atoms, 4×4×4 k-mesh, further k-points of its own for the field's response, spin-polarised): 24 s on 4 vCPUs (AMD EPYC).", "phonopy, phonon spectrum and thermal properties from given force constants (10 atoms): 3 s on 4 vCPUs (Intel Xeon).", "phonopy, phonon density of states from given force constants (10 atoms): 7 s on 4 vCPUs (Intel Xeon).", "Together these used 4.5 vCPU-hours."]}}